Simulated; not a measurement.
{"formula": "CuVF6", "space_group": "P-1", "property": "Bader charges", "method": {"name": "r²SCAN, with Bader's analysis of the density", "program": "our DFT code", "known_error": "In our tests on over 100 crystals, our DFT code's and VASP's mean charges of an element differed by 0.01 e in the median, and by about 0.3 e at most, in perchlorates, where our DFT code's match a calculation with all the electrons."}, "notes": ["A Bader charge is not an oxidation state: in a salt it's usually smaller, and in an alloy it also counts how the atoms share the space.", "Our own script averages the atoms' charges, and gives any maximum of the density on a bond between two like atoms of a non-metal or metalloid to those atoms.", "The remaining notes are on the crystal's structure and ground state.", "r²SCAN can choose the wrong magnetic order, or give one to a crystal that really has none."], "caution": "The crystal's structure or ground state is in some doubt; see the notes after the results.", "values": {"mean_charges_e": {"Cu": 1.46, "V": 2.44, "F": -0.65}, "mean_basin_volumes_Å3": {"Cu": 9.0, "V": 6.5, "F": 13.6}}, "structure": {"cell": {"a": 4.877, "b": 4.982, "c": 5.212, "alpha": 116.43, "beta": 89.97, "gamma": 117.69}, "sites": [["Cu", "1a", 0, 0, 0], ["V", "1f", 0.5, 0, 0.5], ["F", "2i", 0.1286, 0.8819, 0.2614], ["F", "2i", 0.2612, 0.8753, 0.7536], ["F", "2i", 0.4114, 0.5625, 0.2769]], "relaxed_in": "r²SCAN", "starting_structure": "a calculated one, made by putting other elements into a structure from the Materials Project or the Crystallography Open Database and relaxing it with the learned potential PET-OMat"}, "ground_state": {"method": "r²SCAN", "program": "our DFT code", "energy_above_hull_meV_per_atom": 0, "magnetic_order": "ferrimagnetic"}, "notes_on_the_results": {"notes": ["The remaining notes are on the crystal's structure and ground state.", "Without a U, the gap in r²SCAN of a compound with moments on an open d shell can be several times too narrow."]}, "run_times": {"this_property": ["Our DFT code, r²SCAN single point with Bader charges (8 atoms, 384 k-points, spin-polarised): 31 s on 16 vCPUs (AMD EPYC)."]}}